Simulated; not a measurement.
{"formula": "CuMn3(PO4)4", "space_group": "Pm", "property": "band gap", "method": {"name": "HSE06, without phonons or spin–orbit coupling", "program": "dft", "known_error": "In our tests HSE06 and r²SCAN disagreed on which magnets are half-metals, as on Co₂MnSi and Co₂FeSi, and we have no test of one spin's gap against measurement."}, "notes": ["HSE06 exaggerates a metal's splitting of the spins, and can make a half-metal of one that really has no such gap, or no moments.", "The calculation keeps the crystal's symmetry, so it could miss a gap that needs orbitals or charges to order, or atoms to pair.", "The remaining notes are on the crystal's structure and ground state.", "r²SCAN binds monovalent Cu in oxides too weakly against divalent Cu and the metal, by about 0.1 eV for each Cu atom in our test against measurement. So it makes Cu₂O unstable against CuO and Cu, though the real one is stable.", "r²SCAN+U can choose the wrong magnetic order, or give one to a crystal that really has none."], "caution": "The crystal's structure or ground state is in some doubt; see the notes after the results.", "values": {"band_gap_eV": 0.0, "gap_of_one_spin_eV": 4.92, "sizes_of_the_largest_moments_within_atomic_spheres_μB": {"Mn": 3.27, "Cu": 0.9}}, "structure": {"cell": {"a": 4.756, "b": 5.838, "c": 9.628, "beta": 89.99}, "sites": [["Cu", "1a", -0.0181, 0, 0.0122], ["Mn", "1a", 0.3346, 0, 0.5082], ["Mn", "1b", 0.4799, 0.5, 0.0684], ["Mn", "1b", 0.8304, 0.5, 0.5721], ["P", "1a", 0.5107, 0, 0.1964], ["P", "1a", 0.8018, 0, 0.6986], ["P", "1b", 0.3009, 0.5, 0.3827], ["P", "1b", 1.0217, 0.5, 0.8855], ["O", "1a", 0.118, 0, 0.6699], ["O", "1a", 0.1951, 0, 0.1776], ["O", "1a", 0.5717, 0, 0.3534], ["O", "1a", 0.748, 0, 0.8524], ["O", "1b", 0.066, 0.5, 0.7278], ["O", "1b", 0.2484, 0.5, 0.2269], ["O", "1b", 0.6175, 0.5, 0.4088], ["O", "1b", 0.7045, 0.5, 0.91], ["O", "2c", 0.1761, 0.2965, 0.956], ["O", "2c", 0.1512, 0.2955, 0.4552], ["O", "2c", 0.6613, 0.2068, 0.1258], ["O", "2c", 0.6514, 0.2041, 0.6235]], "relaxed_in": "r²SCAN+U (U = 1.7 eV on Mn)", "starting_structure": "a calculated one from the Materials Project"}, "ground_state": {"method": "r²SCAN+U", "program": "dft", "energy_above_hull_meV_per_atom": 32, "band_gap_eV": 0.0, "magnetic_order": "ferrimagnetic", "kind_of_order_is_decided_in_this_method": false}, "notes_on_the_results": {"notes": ["It is a half-metal in HSE06: the minority spin has a gap of 4.92 eV, with the Fermi level about 0.8 eV above the gap's lower edge.", "In r²SCAN+U it is a half-metal too.", "The remaining notes are on the crystal's structure and ground state.", "The magnetic order is undecided, since the lowest states are too close to rank with confidence.", "Against the structure on which the magnetic orders were first compared, the lowest one's relaxation shifts atoms by up to 0.12 Å.", "The crystal comes out as a metal with its U, which suits insulators: a U favours moments, and an order of charges or orbitals that would open a gap can be missed."]}, "run_times": {"this_property": ["HSE06 single point with band energies (24 atoms, 64 k-points, bands at 3 k-points, spin-polarised): 17 min on 16 vCPUs (AMD EPYC).", "HSE06 single point with band energies (24 atoms, 64 k-points, bands at 3 k-points, spin-polarised): 9.2 min on 32 vCPUs (AMD EPYC).", "PBEsol+U single point, 2 runs (24 atoms, 12 k-points, spin-polarised): 17 to 20 s each on 4 vCPUs (AMD EPYC).", "PBEsol+U search for the lowest filling of the orbitals (24 atoms, 12 k-points, spin-polarised, light settings): 18 s on 4 vCPUs (AMD EPYC).", "Together these used 9.4 vCPU-hours."]}}